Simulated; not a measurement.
{"formula": "YFe6Si6", "space_group": "P6/mmm", "property": "Bader charges", "method": {"name": "r²SCAN, with Bader's analysis of the density", "program": "our DFT code", "known_error": "In our tests on over 100 crystals, our DFT code's and VASP's mean charges of an element differed by 0.01 e in the median, and by about 0.3 e at most, in perchlorates, where our DFT code's match a calculation with all the electrons."}, "notes": ["Sites are numbered by element in the order of the structure's list, and are given only where an element's atoms differ by 0.05 e or more.", "A Bader charge is not an oxidation state: in a salt it's usually smaller, and in an alloy it also counts how the atoms share the space.", "Our own script averages the atoms' charges, and gives any maximum of the density on a bond between two like atoms of a non-metal or metalloid to those atoms.", "Electrons between the atoms, as in an electride, count as an atom's unless the density has a maximum there.", "The remaining notes are on the crystal's structure and ground state.", "r²SCAN puts the magnetic metals Cr, Fe and Co too low in energy beside many of their compounds, so one that has been made can seem unstable, most of all where that element is among its competing phases.", "r²SCAN can give a metal moments that are too large, or that the real one lacks, and can choose the wrong order."], "caution": "The crystal's structure or ground state is in some doubt; see the notes after the results.", "structure": {"cell": {"a": 4.964, "c": 7.907}, "sites": [["Y", "1a", 0, 0, 0], ["Fe", "6i", 0.5, 0, 0.2517], ["Si", "2c", "1/3", "2/3", 0], ["Si", "2d", "1/3", "2/3", 0.5], ["Si", "2e", 0, 0, 0.3516]], "relaxed_in": "r²SCAN", "starting_structure": "a guess, made by putting other elements into a known structure and scaling its cell"}, "values": {"mean_charges_e": {"Y": 1.56, "Fe": 0.0, "Si": -0.26}, "charges_of_unlike_sites_e": {"Si1": -0.54, "Si2": -0.01, "Si3": -0.23}, "mean_basin_volumes_Å3": {"Y": 13.1, "Fe": 11.3, "Si": 14.6}}, "ground_state": {"method": "r²SCAN", "program": "our DFT code", "energy_above_hull_meV_per_atom": 41, "magnetic_order": "antiferromagnetic"}, "notes_on_the_results": {"notes": ["The remaining notes are on the crystal's structure and ground state.", "Another structure of this formula, one built by analogy with a form of YFe₆Ge₆, in space group Cmcm, lies 8 meV per atom below the crystal."]}, "run_times": {"this_property": ["Our DFT code, r²SCAN single point with Bader charges (13 atoms, 700 k-points, spin-polarised): 34 s on 16 vCPUs (AMD EPYC)."]}}